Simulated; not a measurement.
{"step": "Si(CH3)3(OH)* → Si(CH3)2(OH)* + CH3*", "face": "Ru(0001)", "about": "Part of a network of reactions for the thermal atomic layer deposition of Ru on itself. The slab was cut from the crystal at rev-vdW-DF2's lattice (a = 2.711, c = 4.276 Å), and is 6.4 Å thick, with its lowest 50% of atoms held. In rev-vdW-DF2's tests of this slab with Cl, CO and an adatom, a finer k-mesh than the energies' moved an energy of adsorption by up to 0.01 eV (0.5%), a wider cell (where the site was the same) by 0.01 eV (0.6%), and more held layers by 0.07 eV (3.3%), where the percentages are of those energies' mean size.", "method": "Plane-wave PAW DFT in our DFT code. rev-vdW-DF2 made the structures and vibrations, from starts that learned potentials proposed, and r²SCAN+rVV10, optB88-vdW and RPBE are single points on those structures. optB88-vdW is close kin to rev-vdW-DF2, so their agreement shows little, and RPBE has no dispersion, so it binds large fragments too weakly. A star marks what is adsorbed. Each fragment is alone in its cell on a clean face, where a film that grows is crowded and rough. Energies are electronic, with no zero-point energy unless they say so. The slab is Ru64, with its lowest 32 atoms held, in a cell of 1.02 nm² by 25 Å, with a dipole correction. Its k-mesh is 2×2 shifted for structures and 3×3 shifted for energies, which are extrapolated from a Gaussian smearing of 0.2 eV. Each energy had a search for lower electronic states. rev-vdW-DF2's also tested for a magnet, and the other methods have spin only where it found one. Wavenumbers are with the slab held still, so by the reduced mass the stretch of a bond to one of its atoms is too low, by up to about half where that atom is much the lighter. Reactants and products are each at their lowest found, and apart, from runs that aren't among those timed here. For a metal complex that any cycle doses, a whole silane, H2, O2, O3 and N2O, that is only among the forms in which it lands from the gas. Free molecules and solids were relaxed in rev-vdW-DF2 too, in cells and meshes of their own, and each method has one cutoff for them and the slab. Atoms count as bonded within 1.22 times the sum of their covalent radii plus 0.1 Å, and hollows of different stacking aren't told apart.", "search": "The learned potential PET-MAD began 18 scans and 40 guesses with the bonds half made, and refined the lowest, which it also tried at 24 other places. Another learned potential climbed from 32 copies of the lowest tops. DFT tried 3 of the lowest paths, and a lower one may exist. Moves between sites and conformers are taken to be faster than the step. One calculator jumped between all these structures, which is the likely cause of any warning on its trajectory's energy.", "known_errors": ["Against 15 barriers of small molecules on Ru, Rh, Ir and NiAl, derived from measurements (three are those of functionals that match molecular beams, one of them RPBE), the mean absolute error was 0.41 eV (46% of the mean size) in rev-vdW-DF2, 0.50 (55%) in r²SCAN+rVV10, 0.35 (39%) in optB88-vdW and 0.16 (18%) in RPBE. On average rev-vdW-DF2 put the 7 from the gas 0.56 eV (77%) too low, the 5 splittings on the surface 0.29 eV (31%) too low and the 3 recombinations 0.28 eV (22%) too high. In rev-vdW-DF2, 29 differences between them of over 0.2 eV (0.87 on average) were 58% off, and 86% had the right sign. So rev-vdW-DF2 missed our pass mark (0.2 eV and 25%, with differences under 50% off and 85% right in sign). RPBE met it. Trends between faces are barely tested. No measured case had a halogen, a precursor or a large ligand, or was on Mo or a silicide.", "A random 162 steps were searched again on PET-MAD alone, about three times as hard and from another seed. In rev-vdW-DF2 its top was over 0.1 eV lower (about 14% of a typical barrier) in 24, and that much higher in 11. Only 10 of the lower ones were converged saddles that lead to the products, and those were at most 0.5 eV lower.", "As a test of the program alone, VASP made r²SCAN+rVV10 single points on the same structures for 1099 steps of smaller fragments without spin. Its barriers differed from our DFT code's by a mean 0.004 eV (0.6% of their mean size), and by at most 0.03."], "outcome": "The top is a saddle that was converged on DFT's forces, with a negative curvature along its mode. DFT relaxations from its two sides gave the structures before and after it. Those could stop at 0.05 eV/Å, so either may be a shelf and no true minimum.", "top_above_the_reactants_eV": {"rev-vdW-DF2": 0.8, "r²SCAN+rVV10": 0.76, "optB88-vdW": 0.93, "RPBE": 1.25, "range": "0.49 eV, 52% of their mean size (0.17 eV without RPBE)"}, "top_above_the_free_molecule_eV": {"rev-vdW-DF2": -0.1, "r²SCAN+rVV10": -0.35, "optB88-vdW": -0.06, "RPBE": 1.34, "range": "1.69 eV, 365% of their mean size (0.29 eV without RPBE)", "signs": "differ, but only by RPBE's"}, "reaction_energy_eV": {"rev-vdW-DF2": -0.86, "r²SCAN+rVV10": -1.04, "optB88-vdW": -0.59, "RPBE": -0.21, "range": "0.83 eV, 123% of their mean size (0.45 eV without RPBE)", "signs": "agree"}, "rates": {"about": "By transition-state theory, at kT/h over the highest in free energy of the top and the two sides, with no tunnelling, diffusion or count of equivalent paths. Where two fragments meet, a constant is per site, and is to be multiplied by both coverages. The adsorbate's atoms vibrate harmonically on a rigid slab, with imaginary modes and those under 50 cm⁻¹ raised to that, which understates the entropy of what is loosely bound.", "°C": [200, 300, 400], "forward": {"rev-vdW-DF2_zero_point_change_to_the_top_eV": -0.04, "rev-vdW-DF2_prefactor_over_the_top_at_300_°C_per_s": "2.7e+11", "log10_rate_constant_per_s": {"rev-vdW-DF2": [3.3, 4.7, 5.7], "r²SCAN+rVV10": [3.8, 5.1, 6.0], "optB88-vdW": [2.0, 3.6, 4.8], "RPBE": [-1.5, 0.7, 2.3], "range": [5.3, 4.4, 3.7], "range_without_RPBE": [1.8, 1.5, 1.2]}}, "backward": {"rev-vdW-DF2_zero_point_change_to_the_top_eV": 0.05, "rev-vdW-DF2_prefactor_over_the_top_at_300_°C_per_s": "2.5e+13", "log10_rate_constant_per_s": {"rev-vdW-DF2": [-4.8, -1.6, 0.6], "r²SCAN+rVV10": [-6.2, -2.8, -0.3], "optB88-vdW": [-3.2, -0.3, 1.7], "RPBE": [-2.7, 0.1, 2.1], "range": [3.5, 2.9, 2.4], "range_without_RPBE": [3.0, 2.5, 2.0]}}, "from_the_gas": {"about": "Of an ideal gas that is trapped at every collision, and then either leaves or takes this step, on 15 sites a nm².", "collisions_per_site_and_s_at_10_Pa": [8500.0, 7700.0, 7100.0], "log10_chance_per_collision": {"rev-vdW-DF2": [-4.2, -4.3, -4.4], "r²SCAN+rVV10": [-1.5, -2.1, -2.5], "optB88-vdW": [-4.6, -4.7, -4.7], "RPBE": [-19.5, -16.9, -15.1], "range": [18.0, 14.8, 12.6], "range_without_RPBE": [3.1, 2.6, 2.2]}}}, "in_rev-vdW-DF2": {"apart": {"Si(CH3)3(OH)*": "O to 1 Ru", "CH3*": "C to 3 Ru", "Si(CH3)2(OH)*": "Si to 3 Ru; O to 1 Ru"}, "along_the_path": {"before": {"eV_against_the_top_on_the_structures_mesh": -0.81, "parting_Si5–C6_Å": 1.86, "bonded": "O to 1 Ru"}, "top": {"eV_against_the_top_on_the_structures_mesh": 0.0, "parting_Si5–C6_Å": 1.99, "bonded": "Si to 1 Ru; C to 1 Ru; O to 1 Ru"}, "after": {"eV_against_the_top_on_the_structures_mesh": -1.07, "parting_Si5–C6_Å": 2.86, "bonded": "Si to 2 Ru; C to 3 Ru; H to 1 Ru (×2); O to 1 Ru"}}, "at_the_top": {"bonds_to_the_slab_Å": {"Si5–Ru(s)": [2.79], "C6–Ru(s)": [2.4], "O14–Ru(s)": [2.15]}, "own_bonds_Å": {"C1–Si5": 1.88, "Si5–C6": 1.99, "Si5–C10": 1.89, "Si5–O14": 1.75}, "bader_charge_e": -0.03, "bader_charges_e": {"C1": -0.72, "Si5": 2.66, "C6": -0.7, "C10": -0.7, "O14": -1.32}, "work_function_eV": {"clean": 5.3, "with_it": 4.27}, "d_band_centre_of_the_bonded_atoms_when_clean_eV": -1.46, "largest_move_of_a_slab_atom_Å": 0.16, "wavenumbers_cm-1": "193i 56i 44 77 79 108 177 183 201 242 259 282 328 386 471 517 520 616 653 677 683 736 786 808 812 918 1142 1240 1255 1307 1352 1378 1388 1414 1414 2491 2874 2910 2931 2967 3003 3017 3018 3036 3503", "structure_Å": "C1 0.00 0.00 3.34; H2 -0.80 -0.28 4.04; H3 0.97 -0.08 3.85; H4 0.00 -0.76 2.53; Si5 -0.21 1.76 2.72; C6 -2.17 1.95 2.39; H7 -2.85 1.40 1.67; H8 -2.33 1.29 3.27; H9 -2.55 2.95 2.61; C10 -0.20 3.03 4.13; H11 0.75 2.97 4.68; H12 -1.02 2.87 4.84; H13 -0.30 4.05 3.72; O14 1.41 2.06 2.15; H15 1.73 2.98 2.31; Ru(s) -1.28 1.92 0.16; Ru(s) 1.42 1.93 0.00"}}, "notes": ["Si(CH3)3(OH)* is taken as it lands from the gas, with no full bond from its Si to the slab. A form with one may be much lower, and may be the one in which it lands on another face."], "run_times": ["a search for a fragment's poses with the learned potential PET-MAD (79 atoms): 775 s on 16 vCPUs (AMD EPYC).", "a search for a step's saddles with the learned potential PET-MAD (79 atoms): 1,225 s on 16 vCPUs (Intel Xeon).", "rev-vdW-DF2 search for a saddle and its ends in our DFT code, with the learned potential PET-MAD choosing the steps, 2 runs (79 atoms): 960 to 1,621 s each on 16 vCPUs (Intel Xeon).", "rev-vdW-DF2 relaxation of a slab in our DFT code (64 atoms): 29 s on 16 vCPUs (AMD EPYC).", "rev-vdW-DF2 single point on a slab in our DFT code, with a search for lower electronic states, 3 runs (64 to 79 atoms): 18 to 319 s each on 16 vCPUs (AMD EPYC).", "r²SCAN+rVV10 single point on a slab in our DFT code, with a search for lower electronic states, 2 runs (64 to 79 atoms): 115 to 143 s each on 16 vCPUs (AMD EPYC).", "optB88-vdW single point on a slab in our DFT code, with a search for lower electronic states, 2 runs (64 to 79 atoms): 35 to 86 s each on 16 vCPUs (AMD EPYC, Intel Xeon).", "RPBE single point on a slab in our DFT code, with a search for lower electronic states, 2 runs (64 to 79 atoms): 31 to 178 s each on 16 vCPUs (AMD EPYC, Intel Xeon).", "searches for saddles and their ends with a learned potential, and not DFT (79 atoms): 29 s on one shared H100.", "rev-vdW-DF2 force constants of an adsorbate by finite differences in our DFT code, 3 runs (79 atoms): 511 to 1,401 s each on 16 vCPUs (AMD EPYC, Intel Xeon)."]}